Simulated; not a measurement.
{"formula": "MoBi2S", "space_group": "C2/m", "property": "optical response and colour of a metal", "method": {"name": "r²SCAN+rVV10", "program": "dft", "known_error": "In our tests on 21 metals, its reflectance near 633 nm missed the measured one by 4 percentage points in the median, but by 19 to 28 in copper, TiN and AuAl₂, and in an earlier test by 38 in VN."}, "notes": ["The spectrum is that of independent particles, without local fields or spin–orbit coupling. The free electrons' damping isn't calculated, but taken as 0.1 eV. The transitions between bands are smeared by 0.1 eV, and their lifetimes, which would smooth peaks and dips, are left out.", "A reflectance is a flat surface's at normal incidence, and the colour is that of its mirror reflection in daylight. They and ε are means over polarisations. The film is free-standing and has that mean ε, and the sunlight is AM1.5G. The sphere is far smaller than the wavelength, and a value for a range is a mean over photon energy.", "The lowest plasmon is taken as the first energy at which ε₁ rises through zero with an ε₂ under 2, or under 5 if that zero is sharp. The strongest peak of energy loss can lie far higher. Over 8 eV ε₁ often grazes zero, so the plasmon can be many eV wide, and another zero could have counted. Its energy hasn't been tested against measurement."], "caution": "Some of these results are doubtful; see the notes after them.", "values": {"unscreened_plasma_energy_of_free_electrons_eV": 3.5, "least_unscreened_plasma_energy_over_polarisations_eV": 0.91, "polarisation_of_plasmon_and_onset": "in the direction in which the crystal conducts best", "lowest_plasmon_eV": 18.19, "interband_onset_eV": null, "reflectance_percent": {"450 nm": 51, "550 nm": 54, "633 nm": 55, "650 nm": 55}, "permittivity_at_633_nm": {"ε1": 7.9, "ε2": 26}, "interband_ε2": {"0.5 eV": 22, "0.75 eV": 24, "1 eV": 15, "1.25 eV": 14, "1.5 eV": 21, "2 eV": 25, "3 eV": 16, "5 eV": 8.8}, "colour_CIELAB": {"L*": 78, "a*": 0, "b*": 3, "C*": 3}, "sunlight_absorbed_by_an_opaque_piece_percent": 45, "daylight_through_a_10_nm_film_percent": 19, "width_of_hyperbolic_range_eV": 0.19, "absorption_of_a_small_sphere_in_water_um2_per_um3": {"400 to 700 nm": 13, "700 to 1350 nm": 3.2}, "mean_interband_ε2_from_800_to_2500_nm": 19}, "structure": {"cell": {"a": 18.795, "b": 3.277, "c": 6.647, "beta": 96.09}, "sites": [["Mo", "4i", 0.2435, 0, 0.3351], ["Bi", "4i", 0.0132, 0, 0.7775], ["Bi", "4i", 0.1706, 0, 0.9168], ["S", "4i", 0.3414, 0, 0.5918]], "relaxed_in": "r²SCAN+rVV10", "starting_structure": "a calculated one from the Alexandria database"}, "ground_state": {"method": "r²SCAN+rVV10", "program": "dft", "energy_above_hull_meV_per_atom": 59, "magnetic_order": "none"}, "notes_on_the_results": {"notes": ["The free electrons' plasma energy is 3.50 eV (5.8 along b, 1.7 at 21° from c and 0.9 at 27° from a). The plasmon is given for light polarised in the direction in which the crystal conducts best. With the transitions between bands, the lowest plasmon lies at 18.19 eV, where that polarisation's ε₁ rises through zero and ε₂, with the free electrons' part, is 0.39.", "Up to 8 eV, the mean ε₂ of the transitions between bands has local peaks of 28 at 0.6 eV and 26 at 1.9 eV. For light polarised in the direction in which the crystal conducts best, the ε₂ of the transitions between bands is already over 1 at 0.3 eV, the lowest energy that is looked at, so no onset is given. A clear window, in which it stays under 1 just above the plasmon, is looked for only where the plasmon lies under 5 eV.", "At 633 nm, by axis, ε is −2.0 + 17i along b, 11 + 26i at 35° from a and 15 + 35i at 41° from c. Depending on the polarisation, the reflectance runs from 53 to 59%, a contrast of 6 points.", "The absorption of a small sphere of it in water has no strong, clear peak between 0.5 and 5 eV, but rises to 63 μm² per μm³ by 5 eV. The sphere's plasmon needs ε₁ near −3.5 and a small ε₂.", "From 0.3 eV, the lowest energy that is looked at, to 0.49 eV the crystal is hyperbolic: ε₁ is negative for one polarisation and positive for another, and in both larger in size than ε₂. The loss matters least at 0.30 eV, where ε is −269 + 131i along b and 19 + 6.5i at 34° from a. Its upper end is set by the negative ε₁, and just beyond it ε is −68 + 72i along b.", "Its free electrons move almost only along one direction. Such a metal often opens a gap by a Peierls distortion, which needs a larger cell or less symmetry than the relaxation allows."]}, "run_times": {"this_property": ["r²SCAN+rVV10 single point with independent-particle optics (8 atoms, 320 k-points, 160-point k-mesh for the optics, 118 bands, k·p interpolation between the k-points): 62 s on 16 vCPUs (Intel Xeon)."]}}